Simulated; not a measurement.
{"formula": "LaPd4CuSb2", "space_group": "R-3m", "property": "plasma frequency and Fermi velocity", "method": {"name": "r²SCAN", "program": "The DFT code and BoltzTraP2 26.3.1", "known_error": "In our tests on 28 metals, its plasma frequencies missed the measured ones by 13% in the median and were mostly too high, most of all in the magnets Fe and FeSn, at 1.7 and 2.6 times the measured."}, "notes": ["BoltzTraP2 interpolated the bands from 144 irreducible k-points. The sums over the Fermi surface are at 300 K, without spin–orbit coupling. The plasma frequency is Drude's, unscreened. All electrons are taken to have one mean free path λ, which isn't calculated. Correlations that make electrons heavier are left out."], "structure": {"cell": {"a": 4.468, "c": 26.694}, "sites": [["La", "3a", 0, 0, 0], ["Pd", "6c", 0, 0, 0.1393], ["Pd", "6c", 0, 0, 0.4048], ["Cu", "3b", 0, 0, 0.5], ["Sb", "6c", 0, 0, 0.242]], "relaxed_in": "r²SCAN", "starting_structure": "a calculated one from the Alexandria database"}, "values": {"plasma_frequency_eV": 4.16, "rms_fermi_velocity_1e5_m_per_s": 5.22, "resistivity_times_mean_free_path_1e-16_ohm_m2": 15.8, "lowest_plasma_frequency_eV": 1.91, "highest_plasma_frequency_eV": 4.91, "resistivity_times_mean_free_path_along_best_axis_1e-16_ohm_m2": 11.6, "resistivity_times_mean_free_path_along_worst_axis_1e-16_ohm_m2": 56.0}, "ground_state": {"method": "r²SCAN", "program": "dft", "energy_above_hull_meV_per_atom": 100, "magnetic_order": "none"}, "notes_on_the_results": {"notes": ["The plasma frequency is 4.91 eV in the ab plane and 1.91 along c, with a root mean square of 4.16. On their own k-mesh, these sums have 0.47 states per eV and atom at the Fermi level.", "The resistivity times λ is 11.6 × 10⁻¹⁶ Ω m² in the ab plane and 56.0 along c, with a harmonic mean of 15.8."]}, "run_times": {"this_property": ["r²SCAN single point with band energies (8 atoms, 392 k-points, bands at 66 k-points): 23 s on 4 vCPUs (AMD EPYC).", "r²SCAN single point with band energies, 2 runs (8 atoms, 392 k-points): 8 s (bands at 144 k-points) and 13 s (bands at 320 k-points) on 16 vCPUs (Intel Xeon).", "BoltzTraP2, band interpolation and Boltzmann transport, 2 runs (8 atoms, 6 bands): 3 s (66 irreducible k-points) and 4 s (144 irreducible k-points) on 4 vCPUs (AMD EPYC).", "Together these used 7.6 vCPU-minutes."]}}